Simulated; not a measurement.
{"formula": "SrB4O7", "space_group": "Pmn2_1", "property": "an error bar on a formation energy", "method": {"name": "BEEF-vdW's ensemble, starting from the crystal as relaxed in r²SCAN", "program": "VASP 6.6.1", "settings": {"compare": "elements"}, "run_in": "BEEF-vdW", "as_run": ["Energies in BEEF-vdW, by VASP. Each spread is one standard deviation over its ensemble of functionals, with the structures and densities held.", "The crystal was relaxed again in BEEF-vdW, and its volume grew by 3.2%."], "by_quantity": ["formation energy: BEEF-vdW, with its ensemble's spread"], "in_general": "The crystal, its elements and competing phases are relaxed in BEEF-vdW, which has an ensemble of variants (Wellendorff et al., 2012). All variants are GGAs with the same dispersion, so their spread misses shared errors. Of our 124 nonmagnetic compounds, 65% had a measured enthalpy within one spread. BEEF-vdW's formation enthalpies averaged 0.18 eV per atom too shallow for insulators, 0.12 for carbides, nitrides and borides, and about right for intermetallics. VASP gives the energies, their parts, forces and stresses, and ASE makes the ensemble's members from the parts. Our own scripts step the structures to their minima, take differences between phases, and work out the members' spread and shares."}, "notes": ["Energies in BEEF-vdW, by VASP. Each spread is one standard deviation over its ensemble of functionals, with the structures and densities held.", "It wasn't set against any competing phase."], "values": {"formation_energy_in_BEEF-vdW_in_eV_per_atom": -2.585, "spread_of_the_formation_energy_over_BEEF-vdW's_ensemble_in_eV_per_atom": 0.238}, "structure": {"cell": {"a": 10.719, "b": 4.429, "c": 4.238}, "sites": [["Sr", "2a", 0, 0.2117, 0], ["B", "4b", 0.1217, 0.674, 0.4707], ["B", "4b", 0.249, 0.8218, 0.9954], ["O", "2a", 0, 0.7722, 0.5766], ["O", "4b", 0.1355, 0.7266, 0.1346], ["O", "4b", 0.1414, 0.357, 0.5421], ["O", "4b", 0.2223, 0.868, 0.6383]], "relaxed_in": "r²SCAN", "starting_structure": "a measured one from the Crystallography Open Database"}, "notes_on_the_results": {"notes": ["The crystal was relaxed again in BEEF-vdW, and its volume grew by 3.2%.", "Formation energy: −2.585 eV per atom, with a spread of 0.238, from fcc Sr (space group Fm-3m), α-rhombohedral B (space group R-3m) and O₂ molecules."], "on_the_method": {"uncertainty_of_the_calculation": {"formation energy": "0.24 eV per atom"}}}, "run_times": {"this_calculation": ["VASP, BEEF-vdW single point, 2 runs (24 atoms): 33 s (24 k-points, light settings) and 2.0 min (100 k-points) on 32 vCPUs (AMD EPYC).", "The learned potential PET-OMat, finite-difference Hessian to precondition DFT's relaxation (24 atoms): 16 s on 4 vCPUs (AMD EPYC).", "VASP, BEEF-vdW relaxation (24 atoms, 24 k-points, 4 steps): 2.3 min on 32 vCPUs (AMD EPYC).", "VASP, BEEF-vdW single point with its error ensemble (24 atoms, 100 k-points): 2.0 min on 32 vCPUs (AMD EPYC).", "VASP, BEEF-vdW single point with its error ensemble, 3 runs: from 16 s (1 atom, 2,000 k-points) to 4.4 min (2 atoms, 1 k-point, spin-polarised) on 16 vCPUs (AMD EPYC), summing to 5.3 min.", "Together these used 5.1 vCPU-hours."]}}